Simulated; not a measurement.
{"formula": "Ti6CrFe5", "space_group": "Immm", "property": "electric field gradients and quadrupole couplings", "method": {"name": "r²SCAN", "program": "dft", "known_error": "In our tests on 74 crystals, none a known magnet or with a U, 83 quadrupole couplings lay typically 10% from the measured ones, but small ones can be far off, and in four salts with nearly degenerate d orbitals Fe's Mössbauer splittings were mostly 1.6 to 3 times too large."}, "notes": ["The gradients are for atoms at rest. Vzz is the tensor's principal value of largest size. A coupling is the size of eQVzz/h, for the isotope's tabulated quadrupole moment Q (Stone, IAEA, INDC(NDS)-0833, 2021). A site's number counts its element's sites in the structure's order.", "The gradients are those of the magnetic state, whose order, uneven filling of the orbitals or slight distortion can give a site a gradient or an asymmetry that the structure's symmetry forbids. Where it makes a site's atoms differ, the largest is given. An NQR line leaves out the hyperfine field of that order, which would split it.", "The remaining notes are on the crystal's structure and ground state.", "r²SCAN puts the magnetic metals Cr, Fe and Co too low in energy beside many of their compounds, so one that has been made can seem unstable, most of all where that element is among its competing phases.", "r²SCAN can give a metal moments that are too large, or that the real one lacks, and can choose the wrong order."], "caution": "Some of these results are doubtful; see the notes after them.", "values": {"sites": {"Ti1": {"Vzz_1e21_V_per_m2": 0.82, "asymmetry": 0.93, "Vzz_axis": "along a", "isotope": "49Ti", "quadrupole_coupling_size_MHz": 4.92, "highest_NQR_line_MHz": 0.956}, "Ti2": {"Vzz_1e21_V_per_m2": 0.73, "asymmetry": 0.06, "Vzz_axis": "along its bonds to Cr and Fe", "isotope": "49Ti", "quadrupole_coupling_size_MHz": 4.37, "highest_NQR_line_MHz": 0.936}, "Cr": {"Vzz_1e21_V_per_m2": -0.45, "asymmetry": 0.8, "isotope": "53Cr", "quadrupole_coupling_size_MHz": 1.64, "highest_NQR_line_MHz": 0.903}, "Fe1": {"Vzz_1e21_V_per_m2": -0.85, "asymmetry": 0.17}, "Fe2": {"Vzz_1e21_V_per_m2": 0.77, "asymmetry": 0.32}, "Fe3": {"Vzz_1e21_V_per_m2": null}}}, "structure": {"cell": {"a": 4.246, "b": 6.026, "c": 12.749}, "sites": [["Ti", "4g", 0, 0.2584, 0], ["Ti", "8l", 0, 0.2458, 0.3303], ["Cr", "2b", 0, 0.5, 0.5], ["Fe", "2c", 0.5, 0.5, 0], ["Fe", "4i", 0, 0, 0.1614], ["Fe", "4j", 0.5, 0, 0.3314]], "relaxed_in": "r²SCAN", "starting_structure": "a calculated one from the Alexandria database"}, "ground_state": {"method": "r²SCAN", "program": "dft", "energy_above_hull_meV_per_atom": 33, "magnetic_order": "ferrimagnetic"}, "notes_on_the_results": {"notes": ["In 10²¹ V/m², Vzz comes out as −0.27 (asymmetry 0.06) at Fe3. That isn't given as a value, since it changes much with the k-points.", "At Ti1, a coarser mesh of k-points changes the gradient by 5%.", "At Cr, Fe1 and Fe2, a coarser mesh of k-points may change the gradient by up to a quarter, or by 0.04 × 10²¹ V/m² where it is small.", "Where the asymmetry is near 1, Vzz's sign and axis say little."]}, "run_times": {"this_property": ["r²SCAN single point with electric field gradients, 2 runs (12 atoms, spin-polarised): 49 s (540 k-points) and 87 s (1,125 k-points) on 16 vCPUs (AMD EPYC)."]}}